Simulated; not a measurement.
{"what": "the O 1s and Hf 4f XPS lines at a defect", "defect": "interstitial H", "place": "2.7 Å into the amorphous SiO₂ from interface 3, the second interface of SiO₂ with HfO₂", "stack": "HfO₂/SiO₂ on Si(110)", "series": ["XPS lines: interstitial H in a stack of HfO₂/SiO₂ on Si(110), by its depth at interface 3, the second interface of SiO₂ with HfO₂"], "model": "The clean cell has 290 atoms and is 10.9 × 11.5 Å in the plane. It repeats 15 Å of Si, 5 Å of amorphous SiO₂, 10 Å of amorphous HfO₂ and 5 Å of amorphous SiO₂, with no vacuum. The cell is a periodic stack of 15 Å of Si(110), at its own r²SCAN lattice in the plane, and 10 Å of amorphous HfO₂, of about 8.9 g/cm³, with 5 Å of amorphous SiO₂ between them on each side. The channel's two faces have 20 Si–O and 4 Si–H bonds. The film has just enough oxygen to close every shell. The learned potentials NEP89 and PET-MAD melted the film and cooled it over about 160 ps, with restraints that kept the faces' chosen bonds, the layers and a small dipole, and kept it from crystallising. It was chosen from several such quenches for a clean gap and a weak field in the channel, in r²SCAN. r²SCAN made and undid 24 defects in it, to let it settle, and relaxed its atoms and its period. A real interface has many local structures, and this is only one model.", "method": "XPS binding energies by ΔSCF in VASP 6.6.1, with plane waves to 420 eV and PAW potentials, in the screened hybrid HSE06, the meta-GGA r²SCAN and the GGA PBEsol, each self-consistent. A binding energy is the total energy with one core electron taken from one atom, less the ground state's, with the atoms held. The valence electrons relax about the hole. The hole is spherical and has no spin, and the other core electrons are frozen, so there are no multiplets, spin–orbit splittings, satellites or widths. The structures were relaxed beforehand in our DFT code's HSE06. The runs have the one k-point (¼, ¼, ¼). The electron leaves the cell, and the hole's periodic images are removed by this study's own solution of Komsa and Pasquarello's model, with the layers' calculated optical permittivities. That leaves a lone hole at its nearest interface, with the thick layer on each side going on for ever, and with any layer of under 8.5 Å between them as it is. No layer has free carriers. The defect has the lowest form that a search found near its site, from starts that were built by rule or proposed by learned potentials. It's named as it was built, and its bonds show what it became. Only a few of the added and near atoms have a hole. Most near ones were picked for a bond to an added atom or for the largest change of their potential in our DFT code, so they aren't typical. Each charge has the spin that a search for lower electronic states found in our DFT code, and keeps it with the hole. Of the charges that stayed at the defect, those given are up to three that HSE06 has lowest as the Fermi level crosses the gap of Si, with the one at its top, and the neutral one of a bare O vacancy. None under −4 was tried, and those over +4 only for some impurities and added protons. The defect's own images are removed by that model too, with static permittivities, and its cell is lined up with the clean stack at the far atoms. The PAW files are H, Hf_sv_GW, O and Si_GW. VASP's warning from BRMIX comes once, as a charged cell's run starts from neutral atoms' densities, and is harmless there. Where mixing didn't settle, a run went on by direct minimisation, and any error from FEXCP is that first try's.", "known_errors": "Against measurements, this study's HSE06 values (r²SCAN's at metals) were off on average by 0.32 eV (28.4%) in 55 shifts of atoms at interfaces or defects (with the right sign in 50 of the 51 of 0.3 eV or more), 0.33 eV (12.1%) in 16 shifts between layers (with the right sign in 16 of the 16 of 0.3 eV or more) and 0.42 eV (42% of a typical shift of 1 eV) in 38 lines counted from another element's or from a metal's Fermi level. Our marks are 25% with nine right signs in ten for each of the first two groups, and 0.5 eV for the third. By those, the first misses. Without GeO₂'s values, whose miss led us to change Ge's PAW file, the first group was 0.29 eV (26.6%) off, and the first misses. 49 more measured values have no calculated one. A measured peak's assignment to a bonding is itself often inferred, and some were measured on another shell, as Ga's and Ge's 3d. Of the shifts in the first two groups, O's 12 were 0.50 eV (32.1%) off. As a test of the frozen core, HSE06's shifts between gas molecules were set against all-electron ΔSCF in PySCF: O 1s was, on average over 15 shifts, 0.02 eV (1%) off; Hf 4f was, on average over 3 shifts, 0.29 eV (21%) too large. In r²SCAN, a cell of twice the area moved six shifts in three clean stacks by up to 0.04 eV (4% of a shift of 1 eV), and a 4 × 4 mesh of k-points by up to 0.01. A shift between two layers includes this model's interface dipole. Its error can only be judged from the band offsets, which have the functional's own error too. In our DFT code's HSE06 its barrier for holes from Si into amorphous SiO₂, as a mean over its interfaces, is 0.91 eV (20%) under the median of 4 laboratories' measurements. In our DFT code's HSE06 its barrier for holes from amorphous HfO₂ into amorphous SiO₂, as a mean over its interfaces, is 0.26 eV (25%) under the median of 2 laboratories' measurements. Over this study's defects the size checks average 0.02, 0.03 and 0.07 eV at charges 0, ±1 and ±2 (about 9, 3 and 6% of the initial-state changes), though far-reaching forms have none. At ±3 and ±4, where few have one, the correction for the defect's images averages 0.4 eV (25%). No higher charge has one, so those are the least sure. ", "notes": ["A hole and its periodic images can pull an empty level under the filled ones, and the lowest state then has electrons in that level, which sudden photoemission need not put there. Where that happened or was likely, or the run didn't settle, the value is instead that of the state which direct minimisation reaches from the ground state's orbitals, with no empty bands, of which VASP warns. That is so in HSE06, r²SCAN and PBEsol for Hf260 in the clean stack, Hf265 in the clean stack, Hf255 in the clean stack, Hf238 in the clean stack and Hf238 in charge +1, and in r²SCAN and PBEsol for O156 in charge +1 and Hf238 in charge −1.", "No value is given where a run didn't converge or gave no result. That is so in HSE06 for Hf238 in charge −1."], "conventions": "A shift is positive where the binding energy is higher, and counts from a layer's mean line in the clean stack: O 1s from that of the amorphous SiO₂ between interfaces 1 and 2 and Hf 4f from that of the amorphous HfO₂. A mean line is that of the layer's regular inner atoms, with their mean initial state and the mean screening of up to three of them. A shift's initial-state part is that of the core's Kohn–Sham level in the ground state, and its final-state part is the rest, which comes from how the hole is screened. Each binding energy is calculated as a difference from the same line in a gas, and put on an absolute scale by the measured O 1s at 539.9 eV in H₂O (as given in Huang, J. Chem. Theory Comput., 20, 7990, 2024). A shift uses no measured value. The valence edge of Si is its bulk's, at the layer's middle in the clean stack, in each functional's own bands, and a crystal's includes spin–orbit coupling. Its distance from this cell's last filled level is our DFT code's, with r²SCAN's for PBEsol. A measurement from the Fermi level is higher by that level's height over the edge. An IAO charge is an atom's charge in our DFT code's intrinsic atomic orbitals, in HSE06, without the hole. Atoms keep their numbers in the clean stack. A depth counts from the plane that divides two layers, which an interface's own atoms can lie on either side of. Interface 1 is the upper (110) face of Si under SiO₂. Interface 2 is the first interface of SiO₂ with HfO₂. Interface 3 is the second interface of SiO₂ with HfO₂. Interface 4 is the lower (110) face of Si under SiO₂. Added atoms follow the last. A change is an atom's binding energy with the defect, less its own in the clean stack. Places in Å count from the defect's centre, with z across the layers. A size check is what a cell of twice the area, relaxed again, would add to a line's initial-state part, going by the potential at that atom in our DFT code's HSE06. The values don't include it.", "mean_lines_of_the_clean_stack": [{"line": "O 1s", "layer": "amorphous SiO₂ between interfaces 1 and 2", "inner_atoms": 19, "of_which_a_hole_counts_in_the_mean": 3, "shift_eV": "the zero", "O 1s binding energy from the valence edge of Si, eV": {"HSE06": 531.88, "r²SCAN": 532.19, "PBEsol": 532.32}, "standard_deviation_of_their_initial_state_shifts_in_PBEsol_eV": 0.23, "slope_of_the_layer's_initial_state_shifts_along_z_in_PBEsol_eV_per_nm": 0.42, "part of the line that is screening by the other layers, in the continuum model, eV": -0.62}, {"line": "Hf 4f", "layer": "amorphous HfO₂", "inner_atoms": 14, "of_which_a_hole_counts_in_the_mean": 3, "shift_eV": "the zero", "Hf 4f binding energy from the valence edge of Si, less that of gaseous HfF₄ from the vacuum, eV": {"HSE06": -8.82, "r²SCAN": -8.5, "PBEsol": -8.36}, "standard_deviation_of_their_initial_state_shifts_in_PBEsol_eV": 0.22, "slope_of_the_layer's_initial_state_shifts_along_z_in_PBEsol_eV_per_nm": -0.18, "part of the line that is screening by the other layers, in the continuum model, eV": 0.01}, {"line": "O 1s", "layer": "amorphous HfO₂", "inner_atoms": 29, "of_which_a_hole_counts_in_the_mean": 3, "shift_eV": {"HSE06": -1.73, "r²SCAN": -1.76, "PBEsol": -1.64}, "O 1s binding energy from the valence edge of Si, eV": {"HSE06": 530.15, "r²SCAN": 530.42, "PBEsol": 530.68}, "standard_deviation_of_their_initial_state_shifts_in_PBEsol_eV": 0.32, "slope_of_the_layer's_initial_state_shifts_along_z_in_PBEsol_eV_per_nm": -0.18, "part of the line that is screening by the other layers, in the continuum model, eV": 0.01}, {"line": "O 1s", "layer": "amorphous SiO₂ between interfaces 3 and 4", "inner_atoms": 14, "of_which_a_hole_counts_in_the_mean": 3, "shift_eV": {"HSE06": -0.12, "r²SCAN": -0.11, "PBEsol": -0.07}, "O 1s binding energy from the valence edge of Si, eV": {"HSE06": 531.76, "r²SCAN": 532.08, "PBEsol": 532.25}, "standard_deviation_of_their_initial_state_shifts_in_PBEsol_eV": 0.2, "slope_of_the_layer's_initial_state_shifts_along_z_in_PBEsol_eV_per_nm": 0.2, "part of the line that is screening by the other layers, in the continuum model, eV": -0.55}], "the_same_atoms_in_the_clean_stack": [{"atom": "O156", "place": "1.2 Å into the amorphous HfO₂ from interface 3", "bonds_angstrom": {"Hf238": 2.02, "Hf199": 2.078, "Hf198": 2.125}, "bond_angles_degrees": [101, 104, 155], "iao_charge": -0.77, "O 1s shift, eV": {"HSE06": -1.53, "r²SCAN": -1.58, "PBEsol": -1.45}, "parts_of_PBEsol's_shift_eV": {"initial_state": -0.43, "final_state": -1.02}}, {"atom": "Hf238", "place": "2.2 Å into the amorphous HfO₂ from interface 3", "bonds_angstrom": {"O173": 1.881, "O156": 2.02, "O171": 2.04, "O290": 2.096, "O182": 2.178}, "iao_charge": 1.56, "Hf 4f shift, eV": {"HSE06": -0.32, "r²SCAN": -0.31, "PBEsol": -0.27}, "parts_of_PBEsol's_shift_eV": {"initial_state": -0.37, "final_state": 0.1}}, {"atom": "O240", "place": "0.4 Å into the amorphous HfO₂ from interface 3", "bonds_angstrom": {"Si200": 1.611, "Si151": 1.617}, "bond_angles_degrees": [138], "iao_charge": -0.92, "O 1s shift, eV": {"HSE06": -0.08, "r²SCAN": -0.06, "PBEsol": -0.02}, "parts_of_PBEsol's_shift_eV": {"initial_state": -0.11, "final_state": 0.09}}], "with_the_defect": [{"charge": "+1", "net_spin_moment_mu_B": 0, "Fermi levels at which our DFT code's HSE06 has it lowest of the charges that stayed at the defect, in eV over the valence edge of Si where that layer comes nearest, in a gap of 1.13 eV": [0.0, 1.07], "place": "1.2 Å into the amorphous HfO₂ from interface 3", "new_bonds_angstrom": {"O150–Hf238": 2.57, "O156–H291": 0.97}, "atoms_with_a_hole": [{"atom": "O156", "which": "bonded to the added H", "place": "1.1 Å into the amorphous HfO₂ from interface 3", "bonds_angstrom": {"H291": 0.968, "Hf238": 2.192, "Hf199": 2.275, "Hf198": 2.373}, "iao_charge": -0.78, "O 1s shift, eV": {"HSE06": 1.1, "r²SCAN": 1.02, "PBEsol": 0.95}, "parts_of_PBEsol's_shift_eV": {"initial_state": 1.19, "final_state": -0.24}, "change_eV": {"HSE06": 2.63, "r²SCAN": 2.6, "PBEsol": 2.4}, "parts_of_PBEsol's_change_eV": {"initial_state": 1.62, "final_state": 0.78}, "size_check_eV": 0.02}, {"atom": "Hf238", "which": "2.5 Å from the defect's centre", "place": "2.2 Å into the amorphous HfO₂ from interface 3", "bonds_angstrom": {"O173": 1.863, "O290": 2.02, "O171": 2.087, "O182": 2.187, "O156": 2.192, "O150": 2.566}, "iao_charge": 1.56, "Hf 4f shift, eV": {"HSE06": 0.17, "r²SCAN": 0.15, "PBEsol": 0.13}, "parts_of_PBEsol's_shift_eV": {"initial_state": 0.05, "final_state": 0.08}, "change_eV": {"HSE06": 0.48, "r²SCAN": 0.46, "PBEsol": 0.4}, "parts_of_PBEsol's_change_eV": {"initial_state": 0.42, "final_state": -0.02}, "size_check_eV": 0.01}, {"atom": "O240", "which": "3.3 Å from the defect's centre", "place": "0.3 Å into the amorphous HfO₂ from interface 3", "bonds_angstrom": {"Si200": 1.618, "Si151": 1.619}, "bond_angles_degrees": [138], "iao_charge": -0.92, "O 1s shift, eV": {"HSE06": 0.27, "r²SCAN": 0.27, "PBEsol": 0.28}, "parts_of_PBEsol's_shift_eV": {"initial_state": 0.21, "final_state": 0.07}, "change_eV": {"HSE06": 0.35, "r²SCAN": 0.33, "PBEsol": 0.29}, "parts_of_PBEsol's_change_eV": {"initial_state": 0.32, "final_state": -0.03}, "size_check_eV": -0.06}], "near_atoms_angstrom": {"H291": [0.0, 0.0, 0.0], "O156": [-0.93, 0.23, 0.1], "O245": [0.53, -0.79, 2.2], "Hf238": [-0.93, 2.16, -0.94], "O173": [0.63, 1.67, -1.82], "Hf198": [-1.36, -1.19, 1.95], "Hf199": [-2.24, -0.92, -1.36], "O257": [-1.82, -2.15, 0.25], "O271": [2.51, 0.82, 1.44], "O144": [-0.84, -1.17, -2.8], "O248": [1.83, -2.11, -1.47], "O171": [-2.18, 0.97, -2.11], "Si134": [2.09, -0.41, 2.39], "O240": [1.25, 2.89, 0.91], "O139": [-2.77, 0.08, 2.3], "Si200": [2.76, 2.31, 0.99], "O201": [3.04, -1.58, 1.84]}, "PBEsol's initial-state changes of the near atoms' lines, with no hole, eV": {"O156 1s": 1.62, "O245 1s": 0.46, "Hf238 4f": 0.42, "O173 1s": 0.22, "Hf198 4f": 0.59, "Hf199 4f": 0.48, "O257 1s": 0.57, "O271 1s": 0.3, "O144 1s": 0.23, "O248 1s": 0.18, "O171 1s": 0.07, "Si134 2p": 0.29, "O240 1s": 0.32, "O139 1s": 0.57, "Si200 2p": 0.21, "O201 1s": 0.23}}, {"charge": "−1", "net_spin_moment_mu_B": 0, "Fermi levels at which our DFT code's HSE06 has it lowest of the charges that stayed at the defect, in eV over the valence edge of Si where that layer comes nearest, in a gap of 1.13 eV": [1.07, 1.13], "place": "0.3 Å into the amorphous HfO₂ from interface 3", "new_bonds_angstrom": {"Hf238–H291": 1.84}, "atoms_with_a_hole": [{"atom": "O156", "which": "2.4 Å from the defect's centre", "place": "1.2 Å into the amorphous HfO₂ from interface 3", "bonds_angstrom": {"Hf199": 2.009, "Hf238": 2.027, "Hf198": 2.07}, "bond_angles_degrees": [108, 109, 141], "iao_charge": -0.72, "O 1s shift, eV": {"HSE06": -1.95, "r²SCAN": -1.98, "PBEsol": -1.78}, "parts_of_PBEsol's_shift_eV": {"initial_state": -0.8, "final_state": -0.98}, "change_eV": {"HSE06": -0.41, "r²SCAN": -0.39, "PBEsol": -0.34}, "parts_of_PBEsol's_change_eV": {"initial_state": -0.36, "final_state": 0.02}, "size_check_eV": -0.09}, {"atom": "Hf238", "which": "bonded to the added H", "place": "2.0 Å into the amorphous HfO₂ from interface 3", "bonds_angstrom": {"H291": 1.838, "O173": 1.917, "O156": 2.027, "O290": 2.153, "O182": 2.204, "O171": 2.297}, "iao_charge": 1.41, "Hf 4f shift, eV": {"r²SCAN": -1.29, "PBEsol": -1.17}, "parts_of_PBEsol's_shift_eV": {"initial_state": -1.2, "final_state": 0.03}, "change_eV": {"r²SCAN": -0.98, "PBEsol": -0.9}, "parts_of_PBEsol's_change_eV": {"initial_state": -0.83, "final_state": -0.07}, "size_check_eV": -0.01}, {"atom": "O240", "which": "2.3 Å from the defect's centre", "place": "0.2 Å into the amorphous HfO₂ from interface 3", "bonds_angstrom": {"Si200": 1.568, "Si151": 1.587}, "bond_angles_degrees": [161], "iao_charge": -0.92, "O 1s shift, eV": {"HSE06": -0.98, "r²SCAN": -0.93, "PBEsol": -0.83}, "parts_of_PBEsol's_shift_eV": {"initial_state": -1.03, "final_state": 0.2}, "change_eV": {"HSE06": -0.9, "r²SCAN": -0.87, "PBEsol": -0.81}, "parts_of_PBEsol's_change_eV": {"initial_state": -0.91, "final_state": 0.1}, "size_check_eV": 0.05}], "near_atoms_angstrom": {"H291": [0.0, 0.0, 0.0], "Hf238": [-0.69, -0.11, -1.7], "O240": [1.97, 1.25, 0.09], "O156": [-1.32, -1.85, -0.89], "O180": [-0.36, 2.24, 1.19], "O182": [-2.23, 1.14, -0.74], "Si151": [0.94, 2.43, 0.25], "O173": [0.9, -0.56, -2.68], "O150": [0.42, 2.75, -1.24], "O245": [0.81, -2.71, 1.15], "O271": [2.88, -1.01, 0.8], "Hf198": [-1.08, -3.02, 0.8], "Si200": [3.29, 0.4, 0.21], "Hf249": [-2.28, 2.39, 0.82], "O139": [-2.41, -1.88, 1.67], "O290": [-1.17, 1.46, -3.1], "Si134": [2.34, -2.36, 1.45]}, "PBEsol's initial-state changes of the near atoms' lines, with no hole, eV": {"Hf238 4f": -0.83, "O240 1s": -0.91, "O156 1s": -0.36, "O180 1s": -0.38, "O182 1s": -0.29, "Si151 2p": -0.34, "O173 1s": -0.26, "O150 1s": -0.2, "O245 1s": -0.27, "O271 1s": -0.27, "Hf198 4f": -0.22, "Si200 2p": -0.4, "Hf249 4f": -0.23, "O139 1s": -0.33, "O290 1s": -0.22, "Si134 2p": -0.19}}], "agreement_of_the_functionals_on_the_changes": {"margin": 0.1, "all methods": {"on_each_atom's_sign": {"agree": 6, "disagree": 0}, "on_each_pair's_order": {"agree": 14, "disagree": 0, "too_close_to_tell": 1}}, "PBEsol against r²SCAN": {"on_each_atom's_sign": {"agree": 6, "disagree": 0}, "on_each_pair's_order": {"agree": 14, "disagree": 0, "too_close_to_tell": 1}, "mean_difference": -0.0183, "mean_absolute_difference_as_percent_of_the_mean_size": 8.7, "mean_absolute_difference_in_changes_between_atoms_as_percent_of_their_mean_size": 8.2}, "HSE06 against r²SCAN": {"on_each_atom's_sign": {"agree": 5, "disagree": 0}, "on_each_pair's_order": {"agree": 10, "disagree": 0}, "mean_difference": 0.004, "mean_absolute_difference_as_percent_of_the_mean_size": 2.6, "mean_absolute_difference_in_changes_between_atoms_as_percent_of_their_mean_size": 2.1}}, "median minutes for one hole on 32 CPUs, with each functional starting from the last one's orbitals": {"PBEsol": 9.9, "r²SCAN": 8.8, "HSE06": 61.1}, "run_times": ["single points of the ground state in VASP, in PBEsol, then r²SCAN, then HSE06, 3 runs (290 to 291 atoms): 5,420 to 7,227 s each on 32 vCPUs (AMD EPYC).", "single points with a core hole in VASP, in PBEsol, then r²SCAN, then HSE06, 15 runs (290 to 291 atoms): 2,984 to 6,670 s each on 32 vCPUs (AMD EPYC, Intel Xeon).", "single points with a core hole and no empty bands in VASP, from PBEsol's ground state, in PBEsol, then r²SCAN, then HSE06, 5 runs (290 to 291 atoms): 10,421 to 21,043 s each on 32 vCPUs (AMD EPYC, Intel Xeon).", "single points with a core hole and no empty bands in VASP, from PBEsol's ground state, in PBEsol, then r²SCAN, 2 runs (291 atoms): 1,262 to 1,356 s each on 32 vCPUs (AMD EPYC).", "single points in VASP, with no result as it passed its time limit: 43,204 s on 32 vCPUs (AMD EPYC)."]}